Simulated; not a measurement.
{"formula": "Ca2Cu6Sb5", "space_group": "I4/mmm", "property": "relaxed structure and formation energy", "method": {"name": "r²SCAN", "program": "dft", "known_error": "On compounds other than oxides and halides in our tests, it missed measured formation enthalpies by 0.06 eV per atom and volumes by 1.6% on average. Its competing phases and elements may have used any of our builds. Put on one zero, their energies agreed within 0.13 meV per atom in nine of ten, but about one magnetic run in fifty ended in another state."}, "notes": ["A learned potential took the relaxation's first steps, and DFT finished it. No distortion of lower symmetry was looked for, except any that an order of spins or orbitals brings, so the crystal may be unstable against one.", "The values with spin–orbit coupling rest on a further run, with no atom moved. All the others leave it out.", "The hull is built from a list of measured and predicted phases of these elements, in the same method. Most of those were relaxed by a learned potential and then loosely by DFT, which in a few left the potential's cell as it was.", "In our tests the cohesive energies of 22 transition metals missed by 0.4 eV per atom on average, and a compound carries its elements' errors in proportion.", "The states at the Fermi level are averaged over about 0.1 eV.", "A label such as Cu1 counts that element's sites, in the structure's order.", "The formation energy is relative to fcc Ca, fcc Cu and rhombohedral Sb.", "Our list of phases has no other structure of this formula, so none was compared."], "values": {"formation_energy_eV_per_atom": -0.26, "energy_above_hull_meV_per_atom": 105, "cohesive_energy_eV_per_atom": 3.36, "band_gap_eV": 0.0, "states_at_fermi_level_per_eV_per_atom": 0.21, "unenhanced_sommerfeld_coefficient_mJ_per_K2_per_mol_of_atoms": 0.5, "density_g_per_cm3": 6.51, "volume_Å3_per_atom": 21.02, "magnetic_order": "none", "formation_energy_with_spin_orbit_eV_per_atom": -0.259, "band_gap_with_spin_orbit_eV": 0.0, "states_at_fermi_level_with_spin_orbit_per_eV_per_atom": 0.21, "dimensions_of_bonding": 3, "is_polar": false, "nearest_neighbours_Å": {"Cu–Sb": 2.59, "Ca–Sb": 3.37}, "neighbours": {"Ca": "8 Sb (4 at 3.37 and 4 at 3.51 Å) and 8 Cu (4 at 3.42 and 4 at 3.70 Å) [1 more Sb at 4.01 Å]", "Cu1": "4 Sb at 2.60 Å, 4 Cu at 3.13 Å and 4 Ca at 3.70 Å", "Cu2": "4 Sb (2 at 2.59 and 2 at 2.62 Å), 5 Cu (1 at 2.82 and 4 at 3.13 Å) and 2 Ca at 3.42 Å", "Sb1": "8 Cu at 2.62 Å [cube]", "Sb2": "4 Cu at 2.60 Å, 1 Sb at 2.85 Å and 4 Ca at 3.51 Å", "Sb3": "4 Cu at 2.59 Å, 1 Sb at 2.85 Å and 4 Ca at 3.37 Å"}, "lowest_mixture_of_other_formulas": [{"formula": "CaCuSb", "space_group": "P6_3/mmc", "share_of_atoms": 0.462, "formation_energy_eV_per_atom": -0.791, "structure_is_from": "the Materials Project"}, {"formula": "Cu", "share_of_atoms": 0.308}, {"formula": "Sb", "share_of_atoms": 0.231}], "energy_above_that_mixture_meV_per_atom": 105}, "structure": {"cell": {"a": 4.426, "c": 27.895}, "sites": [["Ca", "4e", 0, 0, 0.1439], ["Cu", "4d", 0, 0.5, 0.25], ["Cu", "8g", 0, 0.5, 0.0506], ["Sb", "2a", 0, 0, 0], ["Sb", "4e", 0, 0, 0.2989], ["Sb", "4e", 0, 0, 0.4012]], "relaxed_in": "r²SCAN", "before_relaxation": {"source": "a calculated one from the Open Quantum Materials Database", "space_group": "I4/mmm", "cell": {"a": 4.434, "c": 28.016}, "sites": [["Ca", "4e", 0, 0, 0.145], ["Cu", "4d", 0, 0.5, 0.25], ["Cu", "8g", 0, 0.5, 0.051], ["Sb", "2a", 0, 0, 0], ["Sb", "4e", 0, 0, 0.2989], ["Sb", "4e", 0, 0, 0.4008]]}}, "notes_on_the_results": {"notes": ["The relaxed crystal is itself among the listed phases, one built by analogy with a form of Ca₂Cu₆P₅.", "No lower state came from starting with parallel spins."]}, "run_times": {"relaxation_and_ground_state": ["The learned potential PET-MAD, first guess at the structure, which DFT may not use (13 atoms): 15 s on 4 vCPUs (Intel Xeon).", "r²SCAN single point, 5 runs (13 atoms): from 12 s (128 k-points, light settings) to 32 s (324 k-points) on 4 vCPUs (Intel Xeon), summing to 1.8 min.", "r²SCAN relaxation (13 atoms, 144 k-points, 5 steps): 14 s on 16 vCPUs (Intel Xeon).", "r²SCAN single point with band energies (13 atoms, 243 k-points, bands at 127 k-points): 30 s on 16 vCPUs (Intel Xeon).", "r²SCAN single point with density of states (13 atoms, 147 k-points, 1,176-point k-mesh for the density of states): 20 s on 16 vCPUs (Intel Xeon).", "r²SCAN+SOC single point with density of states (13 atoms, 147 k-points, 1,176-point k-mesh for the density of states): 75 s on 16 vCPUs (Intel Xeon).", "Together these used 45 vCPU-minutes."]}}